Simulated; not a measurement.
{"film": "W", "face": "W(110)", "precursor": "WH2Cp2", "co_reactants": ["chd"], "abbreviations": {"chd": "1,3-cyclohexadiene, C6H8", "CpH": "cyclopentadiene, C5H6", "Cp": "cyclopentadienyl, C5H5"}, "about": "A calculated cycle of thermal atomic layer deposition (ALD), in growth on one face of the film itself, so it says nothing of nucleation on another material. Its values are calculated, and use a measurement only where they say so. The precursor and the process may never have been tried, and volatility wasn't calculated. * marks an adsorbed species, (g) a gas and (s) a solid. Formulas show which atoms are joined, and no multiple bonds.", "caveat": "In rev-vdW-DF2's tests of this slab with Cl, CO and an adatom, a finer k-mesh than the energies' moved an energy of adsorption by up to 0.04 eV (2.1%), a wider cell (where the site was the same) by 0.010 eV (0.5%), and more held layers by 0.02 eV (0.8%), where the percentages are of those energies' mean size.", "series": ["Thermal ALD on W(110) with chd, in which the metal's precursor changes", "Thermal ALD on W(110) from WH2Cp2, in which the co-reactant changes", "Thermal ALD from WH2Cp2 and chd, in which the film or its face changes"], "conditions": "WH2Cp2 at 10 Pa for 2 s, then chd at 100 Pa for 10 s, each followed by 5 s in vacuum.", "method": {"slab": "The slab was cut from the crystal at rev-vdW-DF2's lattice (a = 3.172 Å), and is 6.7 Å thick, with its lowest 50% of atoms held.", "dft": "Plane-wave PAW DFT in our DFT code. Each adsorbed fragment and each step was calculated alone on a slab about 11 to 14 Å wide. Learned potentials proposed poses and paths, and rev-vdW-DF2 gave the structures and the adsorbates' harmonic vibrations. r²SCAN+rVV10, optB88-vdW and RPBE are single points on those. optB88-vdW is close kin to rev-vdW-DF2, so their agreement shows little. RPBE has no dispersion, and can leave a molecule unbound on those structures, which acts as a false barrier to its landing, so its kinetics means little for bulky precursors.", "network": "The steps were listed by rule: the loss of each ligand, the scissions of small fragments, chosen transfers of H and of ligands, and the ways to volatile products. A step outside that list may be faster. A metal complex or silane that any of our cycles doses is taken only in the pose in which it lands, even where a step makes it on the face. Some have a form that is lower by 0.2 to about 2 eV, so such a step can be far too slow. A larger ligand breaks down only by the one or two routes that a rough search with the learned potential PET-MAD found easiest, and takes H in one order. That choice matters: for one Ru precursor, adding other cycles' carbon fragments cut the growth 7 to 600 times, and the precursor's own deposition thousands of times.", "rates": "Harmonic transition-state theory, on the adsorbates' own modes less a saddle's lowest, with those under 50 cm⁻¹ raised to that, and ideal gases with their full entropy. There's no tunnelling, and equivalent paths count once. Diffusion and a molecule's landing in its adsorbed state are assumed to have no barrier. An atom joins or leaves a solid, with no barrier, as a bare adatom. On a flat face a lone one usually lies well above the solid, so the last ligand may leave more easily at a real step or island. A metal atom can also do so with one of the face's O, as at a kink, and in a further run with one halogen. Either can give etching, which may or may not be real. Where DFT's layers of a compound film's own elements, or of Al or Zn, gather into islands, atoms also pass straight between those and the solids, which can speed etching as well as growth, though a step's values are a lone adatom's. Other atoms first have to leave theirs.", "simulation": "Our own mean-field rate equations, with 15 sites a nm² and nothing fitted to measurements, ran from the clean face for up to 100 cycles. Residues can go on building up for thousands, so even a growth that isn't marked as still changing may later fall, or stop. By-products never return, one with a metal, Si or B but no C or H leaves no faster than its vapour pressure in that functional allows (where it isn't also a reactant, and the calculated solids and 100 Pa of O2 can make it up; RPBE's is often many powers of ten above the others', and can give false etching), and the face keeps its structure. In a cycle, residues stay on top and block the face, and a solid that their chemical potentials favour is only noted. The precursor was also run by itself, on the steps that all its cycles on this face share, and once more with its metal's carbides, nitrides, oxides and phosphides free to grow and one atomic layer of the film within reach. Any carbon of its own can also become graphite, with no barrier, in a third such run, and in no other. In those three its own O, and its N except on a nitride, are crowded as its other fragments are. No other solid has a surface of its own, so the model can miss the growth of an oxide that ends a real window. The cycles ended sooner only where they repeated exactly, or were very slow to integrate. Any others are marked as still changing if their deposit varied by over 5% plus 0.005 atoms a nm² in the last 30, unless they swing. A swing's mean can depend on the time steps. Bare foreign adatoms that are under 1e-20 a site name no solid, unless the face also holds islands of them, or bare carbon chains.", "crowding": "A fragment's binding weakens as in DFT's layers of it, or of one with the same two or more atoms other than H, and steeply beyond the densest, which a small cell can make too sharp for a large ligand. Any other, and NH3, is raised by the layer's spreading pressure times its van der Waals footprint, and if it's volatile by at most its binding. Any attraction in DFT's layers is left out, unless single atoms gather into islands. A gas with a calculated vapour pressure counts as volatile above 1e-4 Pa, a sharp switch that can itself start or stop the growth. Only this cycle's own layers lend their curves, so another cycle on this face may crowd the same fragment differently. A molecule that may lie on top of the layer takes almost no room, so one that evaporates slowly can pile up past a layer. A metal complex's saddle is raised as its reactants are, and any other by the mean of its two sides. There are no hydrogen bonds between unlike species, so NH3 and H2O are hindered too much. In 5678 of our rev-vdW-DF2 calculations of a fragment or a saddle in a layer of another, made after this rule was chosen, the mean rise was 0.52 eV, and 0.80 eV by this rule, whose mean error was 0.50 eV (77% of the rises' mean size). 40% of those layers were of O, CO, Cl or F, and 75% on pure metals. A full layer can jam, since a step's products need their whole size in it, which can give a false lack of growth. Growth can be very sensitive to those sizes: making one residue 7% smaller cut one cycle's a hundredfold, and giving fragments that differ only in H their own sizes, in place of one, moved some onsets by over 200 K, in several functionals alike. The model also assumes that H crowds only H, that bare metal atoms crowd only each other, that a co-reactant's own O, N, halogen, Si, B, Al or Zn species crowd only each other (but for O beside a halide or oxide precursor), and that all the rest crowd each other. In DFT's layers those groups do crowd each other. The assumption stands in for a real layer's defects and for reactions on top of it, so the groups' amounts can add up to more than a real face holds. One further run has a single group. Where a layer was calculated in two cells, and its lone fragment binds more strongly in the wider one than in the narrower, that gain is left out, as is any smaller repulsion."}, "checks_against_measurements": ["This model missed our pass mark against published processes (70% of each outcome right, and temperatures within 50 K, better than guessing their median and 75% in order). So did an earlier version, whose cases guided its changes. It ran at its own doses, on flat faces, and is fitted to no case, but wasn't built blind to any. Growth counted, self-limited or not, at any temperature that the paper tried, unless one foreign solid stayed favoured. The figures are rev-vdW-DF2's. Its new cases are too few for a pass. Of 6 processes that grew the metal, it grew it in 3, but all of those are just old cases with one more dose. In 6 that grew an oxide or a nitride, it grew no metal, but nothing else either. For 7 precursors, its temperatures of decomposition were a mean 219 K from the published ones (42% of the absolute temperature; +162 K with its sign), or 120 K (23%; +40 K) if their carbon can become graphite, against 85 K for guessing their median. Many of the published ones are only upper bounds, and one is disputed. On the old cases, which are no test of the changes, it grew the metal in 19 of the 24 that did (RPBE in 4, and rev-vdW-DF2 in 2 if every adsorbate crowds every other), and wrongly in 3 of the 11 that didn't. It was off by 78 K (16%; +58 K) in 18 lowest reported temperatures of growth, against 47 K for guessing, and by 267 K (50%; +255 K) in 8 of decomposition, or 126 K (24%; +37 K) with graphite, against 86 K. Temperatures outside 50 to 650 °C count as those ends, and without graphite 9 of the 15 precursors didn't decompose below 650 °C. Most of the processes that grew the metal burn the ligands of Ru, Rh or Ir, and none confirms the model's growth from a chloride, or of a silicide or an aluminide.", "The model also missed our pass mark on published processes for Co, Cu, Ni, Pt, W and four nitrides, with no silicide or aluminide among them. They were listed beforehand, but the model was then changed after runs on closely related cycles, and a few weren't calculated. In rev-vdW-DF2 it grew the metal in 13 of 15 that did (7 if every adsorbate crowds every other, and 4 in RPBE), though two of those were only a Cu precursor's own decomposition. The count stayed at 13 until more of nitrogen's steps were added, which made it 14, but that came after these results had been seen, so the gain is no test. It grew the metal in just 2 of 12 more that had been set aside as poorer tests. It grew a conducting nitride in 2 of 10 that did, and only from 450 °C. Of 28 that gave an oxide, another nitride or nothing, it wrongly grew the conductor in 11 (4 with that crowding), and nothing in 14. With O₂ or O₃ as the only co-reactant, all 12 processes of Co, Cu, Ni and W really gave oxides, but it gave the metal in 7. It was off by a mean 122 K (23% of the absolute temperature; +89 K with its sign) in 11 lowest reported temperatures of growth, most of all on the nitrides, against 79 K for guessing their median. In 11 temperatures of decomposition, many only bounds and none on Cu or Ni, it was off by 264 K (51%; +264 K), or 135 K (26%; +84 K) with graphite, against 66 K. Those figures count as 650 °C the 2 that didn't grow below that, and the 7 that didn't decompose (1 with graphite).", "Against the tabulated enthalpies of 26 whole reactions of 12 precursors (halides, carbonyls and RuO₄), for each molecule of precursor, the mean absolute error was 1.57 eV (47% of the mean size) in rev-vdW-DF2, 1.59 (47%) in r²SCAN+rVV10, 1.94 (57%) in optB88-vdW and 1.76 (52%) in RPBE. Every one was too far uphill in every method, so the methods' spread doesn't show this error. VASP repeated three of them in all but RPBE, and was a further 0.05 to 0.36 eV uphill (2% to 13% of the error). In rev-vdW-DF2, 93 differences between them of over 0.3 eV (5.1 on average) were 15% off, and 95% had the right sign. So rev-vdW-DF2 missed our pass mark (0.5 eV and 15%). For 3 that burn two precursors' ligands, the mean absolute error was 5.53 eV (8.9% of the mean size) in rev-vdW-DF2, 4.46 (7.1%) in r²SCAN+rVV10, 5.67 (9.1%) in optB88-vdW and 4.88 (7.8%) in RPBE. So rev-vdW-DF2 missed our pass mark (the same).", "Against 15 barriers of small molecules on Ru, Rh, Ir and NiAl, derived from measurements (three are those of functionals that match molecular beams, one of them RPBE), the mean absolute error was 0.41 eV (46% of the mean size) in rev-vdW-DF2, 0.50 (55%) in r²SCAN+rVV10, 0.35 (39%) in optB88-vdW and 0.16 (18%) in RPBE. On average rev-vdW-DF2 put the 7 from the gas 0.56 eV (77%) too low, the 5 splittings on the surface 0.29 eV (31%) too low and the 3 recombinations 0.28 eV (22%) too high. In rev-vdW-DF2, 29 differences between them of over 0.2 eV (0.87 on average) were 58% off, and 86% had the right sign. So rev-vdW-DF2 missed our pass mark (0.2 eV and 25%, with differences under 50% off and 85% right in sign). RPBE met it. Trends between faces are barely tested. No measured case had a halogen, a precursor or a large ligand, or was on Mo or a silicide.", "Against 9 binding energies of H, O and small molecules on Ru, Rh and Ir, derived from measurements, the mean absolute error was 0.33 eV (29% of the mean size) in rev-vdW-DF2, 0.49 (43%) in r²SCAN+rVV10, 0.33 (29%) in optB88-vdW and 0.29 (25%) in RPBE. In rev-vdW-DF2, all of them were too strong. RPBE's error is mostly that of NH₃ and two alkanes, which it binds too weakly or not at all. In rev-vdW-DF2, 7 differences between them of over 0.2 eV (0.61 on average) were 25% off, and 100% had the right sign. So rev-vdW-DF2 missed our pass mark (0.2 eV and 25%, with differences under 50% off and 85% right in sign). Trends between faces are barely tested. No measured case had a halogen, a precursor or a large ligand, or was on Mo or a compound."], "this_network": {"fragments": 60, "steps": {"with a saddle": 79, "with no saddle on their lowest proposed path": 2, "with an estimated top": 1, "left out for want of a value": 2}, "layers": 8, "left_out": ["WH* + H* → W* + H2*", "WH2* + H* → WH* + H2*"]}, "how_steps_are_given": "Each functional's list is the reaction energy and the barrier (electronic, in eV), and log10 of the rate constant per second at 200, 300 and 400 °C. All are for the bare face, and count from reactants that lie apart, so crowding changes them. A rate is the constant times each reactant's coverage, and a landing's is for one site at its dose's pressure. The bonds and the prefactor are rev-vdW-DF2's, and the prefactor goes with the electronic barrier at 300 °C. The lists of fastest steps rank only scissions, chosen transfers and desorption, and not additions or most other reverse steps, which may be faster.", "cycle": {"simulation": "rev-vdW-DF2's at 400 °C", "outcome": "no growth of W, with solid C favoured", "route": "A closed route for one unit of film, which doesn't run at any useful rate. It's pieced together from the commonest steps in any of that simulation's cycles, with a preference for taking up a co-reactant and for ordinary by-products. On balance this route takes up no chd.", "net": {"reaction": "WH2Cp2(g) → W(s) + 5/3 CHCCHCHCCH(g) + 8/3 H2(g)", "electronic energy, and free energy at 200, 300 and 400 °C with each gas at 1 bar, in eV": {"rev-vdW-DF2": [6.84, 3.58, 3.01, 2.43], "r²SCAN+rVV10": [7.39, 4.13, 3.56, 2.98], "optB88-vdW": [6.58, 3.32, 2.75, 2.17], "RPBE": [6.13, 2.87, 2.3, 1.72]}, "agreement": "The functionals agree on the sign at 300 °C, where they differ by up to 1.26 eV, or 43% of its mean size.", "by_other_methods": {"about": "Enthalpy at 298 K, partly from measurement. The gases and the solid's free atoms are in each method, in Gaussians, with rev-vdW-DF2's vibrations. The atoms condense by their elements' measured enthalpies of sublimation (CRC Handbook, 2000), and a compound forms from its elements in rev-vdW-DF2. It has no spin–orbit coupling, whose lowering of a heavy atom would put deposition further downhill. No rate or simulation uses it. Against the tabulated enthalpies of 12 reductions of gaseous halides and oxides by H₂, the mean absolute error was 0.46 eV (20% of the mean size) in ωB97M-V, 0.55 (23%) in ωB97M(2) and 0.35 (15%) in CCSD(T). So ωB97M-V missed our pass mark (0.5 eV and 15%). On the 26 reactions by which the slabs' methods were checked, the mean absolute error was 0.72 eV (21% of the mean size) in ωB97M-V, 0.85 (25%) in ωB97M(2) and 0.32 (9.4%) in CCSD(T). On the 3 that burn ligands, the mean absolute error was 1.68 eV (2.7% of the mean size) in ωB97M-V, 1.68 (2.7%) in ωB97M(2) and 0.32 (2.1%) in CCSD(T) (on the 1 that gave a value). No scored case had Rh or Ir.", "enthalpy_at_25_°C_eV": {"CCSD(T)": 6.36, "ωB97M-V": 6.37, "ωB97M(2)": 7.13}}}, "doses": [{"dose": "WH2Cp2", "sum": "WH2Cp2(g) → W(s) + 5/3 CHCCHCHCCH(g) + 8/3 H2(g)", "steps": [{"step": "WH2Cp2(g) → WH2Cp2*", "rev-vdW-DF2": [-5.02, 0.0, 3.7, 3.6, 3.6], "r²SCAN+rVV10": [-5.53, 0.0, 3.7, 3.6, 3.6], "optB88-vdW": [-4.8, 0.0, 3.7, 3.6, 3.6], "RPBE": [-2.82, 0.0, 3.7, 3.6, 3.6]}, {"step": "WH2Cp2* → WHCp2* + H*", "rev-vdW-DF2": [-0.16, 0.25, 11.5, 11.9, 12.2], "r²SCAN+rVV10": [-0.29, 0.2, 12.0, 12.3, 12.5], "optB88-vdW": [-0.1, 0.3, 11.0, 11.5, 11.8], "RPBE": [-0.23, 0.23, 11.7, 12.1, 12.3], "bonds_at_the_saddle": "W–H 2.35 Å", "log10_prefactor": 14.1}, {"step": "WHCp2* → WCp2* + H*", "rev-vdW-DF2": [-0.19, 0.14, 12.1, 12.2, 12.4], "r²SCAN+rVV10": [-0.31, 0.14, 12.1, 12.3, 12.4], "optB88-vdW": [-0.13, 0.18, 11.6, 11.9, 12.0], "RPBE": [-0.13, 0.25, 11.0, 11.3, 11.6], "bonds_at_the_saddle": "W–H 2.36 Å", "log10_prefactor": 13.5}, {"step": "WCp2* → W(cyclo[CCHCHCHCH])(Cp)* + H*", "rev-vdW-DF2": [-0.73, 0.35, 10.6, 11.0, 11.3], "r²SCAN+rVV10": [-0.8, 0.35, 10.6, 11.0, 11.3], "optB88-vdW": [-0.79, 0.42, 9.8, 10.4, 10.8], "RPBE": [-0.84, 0.43, 9.7, 10.3, 10.7], "bonds_at_the_saddle": "C–H 1.53 Å", "log10_prefactor": 14.1}, {"step": "W(cyclo[CCHCHCHCH])(Cp)* → W(Cp)* + cyclo[CCHCHCHCH]*", "rev-vdW-DF2": [0.56, 0.95, 3.0, 4.7, 6.0], "r²SCAN+rVV10": [0.37, 1.03, 2.1, 4.0, 5.3], "optB88-vdW": [0.55, 0.93, 3.2, 4.9, 6.1], "RPBE": [0.27, 0.86, 3.9, 5.5, 6.6], "bonds_at_the_saddle": "W–C 3.32 Å", "log10_prefactor": 13.1}, {"step": "W(Cp)* → W* + (Cp)*", "note": "Its lowest proposed path only rose, with no saddle, so the barrier is a lower bound for that path.", "rev-vdW-DF2": [-0.06, 0.13, 11.3, 11.3, 11.3], "r²SCAN+rVV10": [-0.09, 0.14, 11.2, 11.2, 11.2], "optB88-vdW": [0.12, 0.33, 9.1, 9.5, 9.8], "RPBE": [0.57, 0.87, 3.4, 4.8, 5.8], "log10_prefactor": 12.4}, {"step": "(Cp)* → CHCHCHCHCH*", "rev-vdW-DF2": [-0.74, 0.48, 8.3, 9.1, 9.6], "r²SCAN+rVV10": [-0.9, 0.47, 8.3, 9.1, 9.6], "optB88-vdW": [-0.66, 0.5, 8.0, 8.9, 9.5], "RPBE": [-0.61, 0.5, 8.0, 8.8, 9.4], "bonds_at_the_saddle": "C–C 1.98 Å", "log10_prefactor": 13.2}, {"step": "cyclo[CCHCHCHCH]* → CHCHCHCHC*", "rev-vdW-DF2": [-1.03, 0.41, 9.3, 10.0, 10.5], "r²SCAN+rVV10": [-1.13, 0.45, 8.9, 9.7, 10.2], "optB88-vdW": [-1.03, 0.42, 9.2, 9.9, 10.4], "RPBE": [-1.02, 0.42, 9.2, 9.9, 10.4], "bonds_at_the_saddle": "C–C 1.94 Å", "log10_prefactor": 13.6}, {"step": "CHCHCHCHCH* → CHCHCHCHC* + H*", "rev-vdW-DF2": [-0.57, 0.38, 9.8, 10.5, 10.9], "r²SCAN+rVV10": [-0.68, 0.43, 9.3, 10.1, 10.6], "optB88-vdW": [-0.63, 0.35, 10.2, 10.8, 11.2], "RPBE": [-0.68, 0.33, 10.4, 10.9, 11.3], "bonds_at_the_saddle": "C–H 1.54 Å", "log10_prefactor": 13.8}, {"step": "CHCHCHCHC* → CHCCHCHC* + H*", "times": "2", "rev-vdW-DF2": [-0.84, 0.3, 10.7, 11.1, 11.3], "r²SCAN+rVV10": [-1.01, 0.26, 11.1, 11.4, 11.6], "optB88-vdW": [-0.77, 0.37, 9.9, 10.4, 10.8], "RPBE": [-0.81, 0.38, 9.8, 10.3, 10.7], "bonds_at_the_saddle": "C–H 1.42 Å", "log10_prefactor": 13.7}, {"step": "CHCCHCHC* → CCHCHC* + CH*", "times": "1/3", "rev-vdW-DF2": [-0.34, 0.93, 4.2, 5.8, 7.0], "r²SCAN+rVV10": [-0.53, 0.94, 4.1, 5.8, 6.9], "optB88-vdW": [-0.33, 0.95, 4.0, 5.7, 6.9], "RPBE": [-0.42, 0.95, 4.0, 5.7, 6.9], "bonds_at_the_saddle": "C–C 2.03 Å", "log10_prefactor": 14.0}, {"step": "CCHCHC* → CCHCC* + H*", "times": "1/3", "rev-vdW-DF2": [-0.03, 0.98, 3.6, 5.2, 6.4], "r²SCAN+rVV10": [-0.11, 1.03, 3.1, 4.8, 6.0], "optB88-vdW": [0.05, 1.07, 2.7, 4.5, 5.7], "RPBE": [0.05, 1.08, 2.6, 4.4, 5.6], "bonds_at_the_saddle": "C–H 1.41 Å", "log10_prefactor": 13.9}, {"step": "CCHCC* → CHC* + C2*", "times": "1/3", "rev-vdW-DF2": [-1.31, 0.26, 10.4, 10.8, 11.1], "r²SCAN+rVV10": [-1.62, 0.16, 11.5, 11.7, 11.9], "optB88-vdW": [-1.29, 0.31, 9.8, 10.4, 10.7], "RPBE": [-1.33, 0.33, 9.7, 10.2, 10.6], "bonds_at_the_saddle": "C–C 1.80 Å", "log10_prefactor": 13.1}, {"step": "CHC* → C2* + H*", "times": "1/3", "rev-vdW-DF2": [-0.15, 1.0, 3.8, 5.5, 6.7], "r²SCAN+rVV10": [-0.28, 1.04, 3.5, 5.2, 6.4], "optB88-vdW": [-0.13, 1.04, 3.5, 5.2, 6.4], "RPBE": [-0.12, 1.08, 3.0, 4.9, 6.1], "bonds_at_the_saddle": "C–H 1.61 Å", "log10_prefactor": 14.3}, {"step": "C2* → 2 C*", "times": "2/3", "rev-vdW-DF2": [0.17, 1.89, -6.3, -2.8, -0.4], "r²SCAN+rVV10": [0.07, 1.94, -6.9, -3.3, -0.8], "optB88-vdW": [0.24, 1.89, -6.3, -2.8, -0.4], "RPBE": [0.37, 1.86, -6.0, -2.6, -0.2], "bonds_at_the_saddle": "C–C 2.04 Å", "log10_prefactor": 13.8}, {"step": "C* + H* → CH*", "times": "4/3", "rev-vdW-DF2": [-0.11, 1.17, 1.2, 3.3, 4.8], "r²SCAN+rVV10": [-0.01, 1.26, 0.3, 2.6, 4.2], "optB88-vdW": [-0.17, 1.16, 1.3, 3.4, 4.9], "RPBE": [-0.25, 1.06, 2.4, 4.3, 5.7], "bonds_at_the_saddle": "C–H 1.58 Å", "log10_prefactor": 13.6}, {"step": "CHCCHCHC* + CH* → CHCCHCHCCH*", "times": "5/3", "rev-vdW-DF2": [0.09, 1.08, 1.4, 3.4, 4.8], "r²SCAN+rVV10": [0.24, 1.23, -0.1, 2.1, 3.8], "optB88-vdW": [0.05, 1.1, 1.2, 3.3, 4.7], "RPBE": [0.01, 1.15, 0.7, 2.8, 4.3], "bonds_at_the_saddle": "C–C 2.05 Å", "log10_prefactor": 12.9}, {"step": "CHCCHCHCCH* → CHCCHCHCCH(g)", "times": "5/3", "rev-vdW-DF2": [8.61, 8.61, -70.7, -54.8, -43.6], "r²SCAN+rVV10": [9.46, 9.46, -79.8, -62.2, -49.9], "optB88-vdW": [8.24, 8.24, -66.7, -51.5, -40.7], "RPBE": [7.05, 7.05, -54.1, -41.0, -31.8], "log10_prefactor": 21.0}, {"step": "2 H* → H2*", "times": "8/3", "rev-vdW-DF2": [1.03, 1.07, 2.5, 4.6, 6.0], "r²SCAN+rVV10": [1.21, 1.23, 0.6, 3.0, 4.8], "optB88-vdW": [1.0, 1.05, 2.8, 4.7, 6.1], "RPBE": [1.01, 1.06, 2.7, 4.7, 6.1], "bonds_at_the_saddle": "H–H 1.05 Å", "log10_prefactor": 14.0}, {"step": "H2* → H2(g)", "times": "8/3", "rev-vdW-DF2": [0.43, 0.43, 10.3, 11.0, 11.5], "r²SCAN+rVV10": [0.58, 0.58, 8.8, 9.7, 10.4], "optB88-vdW": [0.37, 0.37, 11.0, 11.5, 11.9], "RPBE": [0.25, 0.25, 12.2, 12.6, 12.8], "log10_prefactor": 14.8}, {"step": "W* → W(s)", "reaction_energy_eV": {"rev-vdW-DF2": -1.3, "r²SCAN+rVV10": -1.36, "optB88-vdW": -1.22, "RPBE": -1.2}}]}]}, "competing_reactions": {"fastest_steps_of_each_reactant_and_ligand": {"WH2Cp2*": [{"step": "WH2Cp2* → WHCp2* + H*", "values": "as above"}, {"step": "WH2Cp2* → WH2(Cp)* + (Cp)*", "rev-vdW-DF2": [-0.29, 0.46, 8.0, 8.8, 9.4], "r²SCAN+rVV10": [-0.49, 0.41, 8.6, 9.4, 9.8], "optB88-vdW": [-0.3, 0.52, 7.5, 8.4, 9.0], "RPBE": [-0.63, 0.4, 8.7, 9.4, 9.9], "bonds_at_the_saddle": "W–C 2.75 Å", "log10_prefactor": 12.9}, {"step": "WH2Cp2* → WH2(cyclo[CCHCHCHCH])(Cp)* + H*", "rev-vdW-DF2": [-0.81, 0.75, 6.8, 8.0, 8.8], "r²SCAN+rVV10": [-0.9, 0.83, 6.0, 7.3, 8.3], "optB88-vdW": [-0.81, 0.79, 6.4, 7.7, 8.6], "RPBE": [-0.84, 0.8, 6.3, 7.6, 8.5], "bonds_at_the_saddle": "C–H 1.69 Å", "log10_prefactor": 14.6}, {"step": "WH2Cp2* → WH2Cp2(g)", "rev-vdW-DF2": [5.02, 5.02, -36.2, -26.7, -20.1], "r²SCAN+rVV10": [5.53, 5.53, -41.6, -31.2, -24.0], "optB88-vdW": [4.8, 4.8, -33.9, -24.9, -18.5], "RPBE": [2.82, 2.82, -12.7, -7.4, -3.7], "log10_prefactor": 17.4}], "chd*": [{"step": "chd* → cyclo[CH2CHCHCHCHCH]* + H*", "rev-vdW-DF2": [-0.61, 0.22, 11.7, 12.0, 12.2], "r²SCAN+rVV10": [-0.75, 0.26, 11.3, 11.7, 12.0], "optB88-vdW": [-0.53, 0.22, 11.7, 12.0, 12.3], "RPBE": [-0.51, 0.22, 11.7, 12.0, 12.3], "bonds_at_the_saddle": "C–H 1.48 Å", "log10_prefactor": 14.0}, {"step": "chd* → chd(g)", "rev-vdW-DF2": [2.73, 2.73, -11.1, -6.0, -2.4], "r²SCAN+rVV10": [3.2, 3.2, -16.1, -10.1, -5.9], "optB88-vdW": [2.49, 2.49, -8.6, -3.9, -0.6], "RPBE": [1.13, 1.13, 5.9, 8.1, 9.6], "log10_prefactor": 18.0}], "(Cp)*": [{"step": "(Cp)* → CHCHCHCHCH*", "values": "as above"}, {"step": "(Cp)* → cyclo[CCHCHCHCH]* + H*", "rev-vdW-DF2": [-0.29, 0.91, 5.3, 6.8, 7.8], "r²SCAN+rVV10": [-0.45, 0.95, 4.9, 6.5, 7.5], "optB88-vdW": [-0.25, 0.95, 4.9, 6.5, 7.5], "RPBE": [-0.27, 0.94, 5.1, 6.6, 7.6], "bonds_at_the_saddle": "C–H 1.63 Å", "log10_prefactor": 14.8}]}, "the_precursor_alone": {"about": "One dose and purge of the precursor on the clean face at 400 °C, in rev-vdW-DF2's simulation.", "gases_given_off_less_taken_up_per_nm2": {"H2(g)": 8.4, "WH2Cp2(g)": -1.6, "C2H2(g)": 0.051}, "left_on_each_nm2": {"C2*": 4.7, "CCHCC*": 1.3, "CHCCHCHC*": 0.13}, "one_of_its_routes": "WH2Cp2(g) → W(s) + 2 CCHCC* + 5 H2(g) + C2*", "steps": [{"step": "WH2Cp2(g) → WH2Cp2*", "values": "as above"}, {"step": "WH2Cp2* → WHCp2* + H*", "values": "as above"}, {"step": "WHCp2* → WCp2* + H*", "values": "as above"}, {"step": "WCp2* → W(cyclo[CCHCHCHCH])(Cp)* + H*", "values": "as above"}, {"step": "W(cyclo[CCHCHCHCH])(Cp)* → W(Cp)* + cyclo[CCHCHCHCH]*", "values": "as above"}, {"step": "W(Cp)* → W* + (Cp)*", "values": "as above"}, {"step": "(Cp)* → CHCHCHCHCH*", "values": "as above"}, {"step": "cyclo[CCHCHCHCH]* → CHCHCHCHC*", "values": "as above"}, {"step": "CHCHCHCHCH* → CHCHCHCHC* + H*", "values": "as above"}, {"step": "CHCHCHCHC* → CHCCHCHC* + H*", "times": "2", "values": "as above"}, {"step": "CHCCHCHC* → CCHCHC* + CH*", "times": "2", "values": "as above"}, {"step": "CCHCHC* → CCHCC* + H*", "times": "2", "values": "as above"}, {"step": "CH* → C* + H*", "times": "2", "rev-vdW-DF2": [0.11, 1.28, 0.6, 2.8, 4.4], "r²SCAN+rVV10": [0.01, 1.27, 0.7, 2.9, 4.4], "optB88-vdW": [0.17, 1.33, 0.1, 2.3, 4.0], "RPBE": [0.25, 1.32, 0.2, 2.5, 4.1], "bonds_at_the_saddle": "C–H 1.58 Å", "log10_prefactor": 14.1}, {"step": "2 C* → C2*", "rev-vdW-DF2": [-0.17, 1.71, -4.8, -1.7, 0.5], "r²SCAN+rVV10": [-0.07, 1.87, -6.5, -3.1, -0.7], "optB88-vdW": [-0.24, 1.65, -4.1, -1.1, 1.0], "RPBE": [-0.37, 1.5, -2.5, 0.2, 2.2], "bonds_at_the_saddle": "C–C 2.04 Å", "log10_prefactor": 13.4}, {"step": "2 H* → H2*", "times": "5", "values": "as above"}, {"step": "H2* → H2(g)", "times": "5", "values": "as above"}, {"step": "W* → W(s)", "values": "as above"}]}, "by_thermodynamics": {"about": "Each reactant's most favourable overall reaction by itself or with the film, whatever its rate, among the calculated solids and this network's gases, by rev-vdW-DF2's free energy at 300 °C.", "WH2Cp2": {"reaction": "9 W(s) + WH2Cp2(g) → 10 WC(s) + 6 H2(g)", "electronic energy, and free energy at 200, 300 and 400 °C with each gas at 1 bar, in eV": {"rev-vdW-DF2": [-6.65, -10.3, -10.79, -11.28], "r²SCAN+rVV10": [-6.09, -9.73, -10.22, -10.72], "optB88-vdW": [-6.27, -9.92, -10.41, -10.9], "RPBE": [-3.11, -6.76, -7.25, -7.74]}, "agreement": "The functionals agree on the sign at 300 °C, where they differ by up to 3.54 eV, or 37% of its mean size."}, "chd": {"reaction": "6 W(s) + chd(g) → 6 WC(s) + 4 H2(g)", "electronic energy, and free energy at 200, 300 and 400 °C with each gas at 1 bar, in eV": {"rev-vdW-DF2": [-3.24, -5.51, -5.78, -6.07], "r²SCAN+rVV10": [-2.88, -5.15, -5.43, -5.71], "optB88-vdW": [-2.98, -5.25, -5.52, -5.81], "RPBE": [-1.02, -3.29, -3.57, -3.85]}, "agreement": "The functionals agree on the sign at 300 °C, where they differ by up to 2.21 eV, or 44% of its mean size."}}, "decomposition_in_the_gas": {"method": "Single points in Gaussian bases in our DFT code, on PBE0-D3(BJ) structures, for the single steps that a search with the learned potential OrbMol-v2 found likeliest. Saddles have transition-state theory's rates, and bonds that break without one a ceiling, from rejoining at every collision. The rates are for 10 Pa of the vapour in 100 Pa of N2, and are forward ones alone, so less is lost where the products rejoin. Surfaces, chains and routes of several steps aren't counted, and can be far faster. Against 5 measured rates of silanes' and aluminium alkyls' eliminations at high pressure, the rates were off by a mean factor of 18.1 in ωB97M-V, 19.8 in PBE0-D3(BJ) and 86.0 in r²SCAN-D4. As free-energy barriers, in ωB97M-V, 8 differences between them of over 0.2 eV (0.68 on average) were 29% off, and 100% had the right sign. So ωB97M-V missed our pass mark (tenfold, with differences under 50% off and 85% right in sign). No transition metal's rate was checked, nor the slowing at low pressure. These rates aren't in the simulation.", "WH2Cp2": {"fastest_at_400_°C": "WH2Cp2 → WCp2 + H2", "doubts": ["Some of these results are doubtful; see the notes after them."], "log10 of a ceiling on the calculated channels' forward rate per second at 200, 300 and 400 °C": {"ωB97M-V": [0.0, 3.2, 5.3], "PBE0-D3(BJ)": [-0.8, 2.5, 4.8], "r²SCAN-D4": [-0.6, 2.7, 5.0], "ωB97M(2)": [-3.0, 0.8, 3.4], "CCSD(T)": [-1.4, 2.0, 4.4]}, "notes_on_the_results": {"doubts": ["The fastest channel, WH2Cp2 → WCp2 + H2, needs a change of spin, so its real rate may be lower by many powers of ten."]}}, "chd": {"fastest_at_400_°C": "chd → cyclo[CH2CHCHCHCHCH] + H", "doubts": ["A molecule with a ring or a multiple bond often falls apart fastest by a shift of hydrogen, a retro-ene step or its ring's opening, which the total lacks."], "log10 of a ceiling on the calculated channels' forward rate per second at 200, 300 and 400 °C": {"ωB97M-V": [-17.9, -11.9, -7.6], "PBE0-D3(BJ)": [-15.8, -10.2, -6.2], "r²SCAN-D4": [-14.8, -9.3, -5.4], "ωB97M(2)": [-18.4, -12.3, -7.9], "CCSD(T)": [-18.5, -12.3, -8.0]}}}}, "simulated_growth": {"about": "Simulated every 25 °C. Growth is the metal's atoms a nm² in the last cycle, and counts from 0.15. It's unlimited, as in chemical vapour deposition, if it's over 30 or if a dose of the precursor by itself still deposits over a quarter as much after 200 to 1,900 s of it, on the shared steps, which lack any traps or routes that this cycle's add. That deposit may then still be changing, by tenfold or more. What one reactant deposits otherwise is named at about that share, and etching is a net loss of the metal. Such rates assume an endless supply of gas. Self-limited growth needn't be saturated, since the cycle may clear the residues that stop a reactant by itself. A window is where growth is self-limited, the metal's share of the deposit is within 9 at.% of the film's, the precursor doesn't go on depositing with its residues, and no foreign solid is named. One is named only if it's favoured at the end of every dose (in unlimited growth, of the precursor's), among the elements and the incomplete set of compounds, nearly all binary, that were calculated. The face also has to hold over one atom a nm² of each of its foreign elements, even if only in whole ligands, so a solid may be favoured within a window too. Of several, the one that gains most for each of its atoms is named, though another may be more stable. All four functionals put every checked deposition from a halide, a carbonyl or RuO4 too far uphill, by about half of its enthalpy's mean size, so a lack of growth, or etching, may be false even where they agree.", "doubt": "As the precursor lands, a ligand already lets go of much of its hold on the metal, so its binding includes that, and its first barriers aren't those of the whole molecule. Whether a search finds such a form is partly chance, and can make similar precursors' binding differ by over 2 eV. The precursor's carbon has no sink in the model's main runs, so any that stays shuts the face, and limits the growth by assumption. A lack of deposition by the precursor alone, or a window's upper end, is therefore no sign that it's stable. In the other limit, if its carbon can also become graphite with no barrier, which may be too easy, the precursor alone first goes on depositing at 150 °C in rev-vdW-DF2. Only bare C atoms and chains become graphite, so any other fragments can jam the face, and delay that by over 100 K.", "rev-vdW-DF2": {"outcomes": {"50 to 150 °C": "no growth of W, with solid WC favoured", "175 to 650 °C": "no growth of W, with solid C favoured"}, "°C": [100, 150, 200, 250, 300, 350, 400], "W in a cycle": [0, 0, 0, 0, 0, 0, 0], "W from the precursor alone, with no sink for its carbon": [0, 0, 0, 0, 0, 0, 0], "W from the precursor alone, if its residues can form solids, and its carbon graphite, with no barrier": [0, 0.72, 2.1, 7.6, 89, 930, 7000], "C left in broken ligands by its first dose": [18, 18, 18, 17, 17, 16, 15], "at_400_°C_where_the_cycles_give_no_growth": {"left_on_each_nm2": {"C2*": 7.0}}}, "r²SCAN+rVV10": {"outcomes": {"50 to 175 °C": "no growth of W, with solid WC favoured", "200 to 650 °C": "no growth of W, with solid C favoured"}, "°C": [100, 150, 200, 250, 300, 350, 400], "W in a cycle": [0, 0, 0, 0, 0, 0, 0], "W from the precursor alone, with no sink for its carbon": [0, 0, 0, 0, 0, 0, 0], "W from the precursor alone, if its residues can form solids, and its carbon graphite, with no barrier": [0, 0.017, 1.6, 3.0, 22, 220, 1900], "C left in broken ligands by its first dose": [15, 18, 18, 18, 17, 16, 16], "at_400_°C_where_the_cycles_give_no_growth": {"left_on_each_nm2": {"C2*": 5.2, "CHCCHCHCCH*": 1.1}}}, "optB88-vdW": {"outcomes": {"50 to 125 °C": "no growth of W, with solid WC favoured", "150 to 650 °C": "no growth of W, with solid C favoured"}, "°C": [100, 150, 200, 250, 300, 350, 400], "W in a cycle": [0, 0, 0, 0, 0, 0, 0], "W from the precursor alone, with no sink for its carbon": [0, 0, 0, 0, 0, 0, 0], "W from the precursor alone, if its residues can form solids, and its carbon graphite, with no barrier": [0, 0.89, 2.0, 6.6, 82, 880, 6200], "C left in broken ligands by its first dose": [18, 18, 18, 17, 17, 16, 16], "at_400_°C_where_the_cycles_give_no_growth": {"left_on_each_nm2": {"C2*": 7.0}}}, "RPBE": {"outcomes": {"50 °C": "no growth of W, with solid WC favoured", "75 °C": "no growth of W, with solid C favoured", "100 °C": "no growth of W, with solid WC favoured", "125 to 650 °C": "no growth of W, with solid C favoured"}, "°C": [100, 150, 200, 250, 300, 350, 400], "W in a cycle": [0, 0, 0, 0, 0, 0, 0], "W from the precursor alone, with no sink for its carbon": [0, 0, 0, 0, 0, 0, 0], "W from the precursor alone, if its residues can form solids, and its carbon graphite, with no barrier": [0.15, 2.3, 26, 450, 5000, 37000, 100000], "C left in broken ligands by its first dose": [18, 18, 17, 16, 15, 14, 14], "at_400_°C_where_the_cycles_give_no_growth": {"left_on_each_nm2": {"C2*": 7.0}}}, "rev-vdW-DF2, if every adsorbate crowds every other": {"50 to 150 °C": "no growth of W, with solid WC favoured", "175 to 650 °C": "no growth of W, with solid C favoured"}}, "one_simulated_cycle": {"about": "Cycle 100 of rev-vdW-DF2's simulation at 400 °C, on each nm². Only the largest amounts are given.", "doses": [{"dose": "WH2Cp2", "gases_given_off_less_taken_up": {}, "left_after_its_purge": {"C2*": 7.0}}, {"dose": "chd", "gases_given_off_less_taken_up": {}, "left_after_its_purge": {"C2*": 7.0}}]}, "simulated_window_up_to_400_°C": {"rev-vdW-DF2": "none", "r²SCAN+rVV10": "none", "optB88-vdW": "none", "RPBE": "none", "agreement": "No functional has one.", "rev-vdW-DF2, if every adsorbate crowds every other": "none", "rev-vdW-DF2, if the steps whose tops weren't found have no barrier": "none"}}